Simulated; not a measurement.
{"formula": "K5As3O10", "space_group": "P2_12_12_1", "property": "electric field gradients and quadrupole couplings", "method": {"name": "r²SCAN", "program": "dft", "known_error": "In our tests on 74 crystals, 83 quadrupole couplings of various elements lay typically 10% from the measured ones, and within 25% four times in five, though small ones can be far off."}, "notes": ["The gradients are for atoms at rest. Vzz is the tensor's principal value of largest size. A coupling is the size of eQVzz/h, for the isotope's tabulated quadrupole moment Q (Stone, IAEA, INDC(NDS)-0833, 2021). A site's number counts its element's sites in the structure's order.", "The remaining notes are on the crystal's structure and ground state.", "The gap in r²SCAN is typically 20 to 30% too narrow, by our tests."], "values": {"sites": {"K1": {"Vzz_1e21_V_per_m2": -2.08, "asymmetry": 0.33, "isotope": "39K", "quadrupole_coupling_size_MHz": 3.03, "highest_NQR_line_MHz": 1.54}, "K2": {"Vzz_1e21_V_per_m2": 1.86, "asymmetry": 0.3, "isotope": "39K", "quadrupole_coupling_size_MHz": 2.71, "highest_NQR_line_MHz": 1.37}, "K3": {"Vzz_1e21_V_per_m2": 2.89, "asymmetry": 0.39, "isotope": "39K", "quadrupole_coupling_size_MHz": 4.21, "highest_NQR_line_MHz": 2.16}, "K4": {"Vzz_1e21_V_per_m2": -1.81, "asymmetry": 0.11, "isotope": "39K", "quadrupole_coupling_size_MHz": 2.64, "highest_NQR_line_MHz": 1.32}, "K5": {"Vzz_1e21_V_per_m2": 1.43, "asymmetry": 0.48, "isotope": "39K", "quadrupole_coupling_size_MHz": 2.09, "highest_NQR_line_MHz": 1.08}, "As1": {"Vzz_1e21_V_per_m2": 19.0, "asymmetry": 0.19, "Vzz_axis": "towards a neighbouring O", "isotope": "75As", "quadrupole_coupling_size_MHz": 143, "highest_NQR_line_MHz": 71.7}, "As2": {"Vzz_1e21_V_per_m2": 18.8, "asymmetry": 0.16, "Vzz_axis": "towards a neighbouring O", "isotope": "75As", "quadrupole_coupling_size_MHz": 142, "highest_NQR_line_MHz": 71.2}, "As3": {"Vzz_1e21_V_per_m2": -16.1, "asymmetry": 0.62, "Vzz_axis": "at 29° to its shortest bond (to O)", "isotope": "75As", "quadrupole_coupling_size_MHz": 121, "highest_NQR_line_MHz": 64.4}, "O1": {"Vzz_1e21_V_per_m2": 13.8, "asymmetry": 0.08, "isotope": "17O", "quadrupole_coupling_size_MHz": 8.55, "highest_NQR_line_MHz": 2.56}, "O2": {"Vzz_1e21_V_per_m2": 13.8, "asymmetry": 0.1, "isotope": "17O", "quadrupole_coupling_size_MHz": 8.53, "highest_NQR_line_MHz": 2.55}, "O3": {"Vzz_1e21_V_per_m2": 12.9, "asymmetry": 0.17, "isotope": "17O", "quadrupole_coupling_size_MHz": 7.96, "highest_NQR_line_MHz": 2.37}, "O4": {"Vzz_1e21_V_per_m2": 12.8, "asymmetry": 0.19, "isotope": "17O", "quadrupole_coupling_size_MHz": 7.95, "highest_NQR_line_MHz": 2.37}, "O5": {"Vzz_1e21_V_per_m2": 13.2, "asymmetry": 0.16, "isotope": "17O", "quadrupole_coupling_size_MHz": 8.19, "highest_NQR_line_MHz": 2.44}, "O6": {"Vzz_1e21_V_per_m2": 13.3, "asymmetry": 0.14, "isotope": "17O", "quadrupole_coupling_size_MHz": 8.25, "highest_NQR_line_MHz": 2.46}, "O7": {"Vzz_1e21_V_per_m2": 13.3, "asymmetry": 0.61, "isotope": "17O", "quadrupole_coupling_size_MHz": 8.25, "highest_NQR_line_MHz": 2.33}, "O8": {"Vzz_1e21_V_per_m2": 13.0, "asymmetry": 0.16, "isotope": "17O", "quadrupole_coupling_size_MHz": 8.06, "highest_NQR_line_MHz": 2.41}, "O9": {"Vzz_1e21_V_per_m2": 13.1, "asymmetry": 0.21, "isotope": "17O", "quadrupole_coupling_size_MHz": 8.11, "highest_NQR_line_MHz": 2.41}, "O10": {"Vzz_1e21_V_per_m2": 14.0, "asymmetry": 0.5, "isotope": "17O", "quadrupole_coupling_size_MHz": 8.66, "highest_NQR_line_MHz": 2.49}}}, "structure": {"cell": {"a": 7.959, "b": 7.98, "c": 19.224}, "sites": [["K", "4a", 0.0098, 0.2411, 0.1274], ["K", "4a", 0.2014, 0.4956, 0.7806], ["K", "4a", 0.2215, 0.5245, 0.9852], ["K", "4a", 0.2468, 0.0135, 0.7561], ["K", "4a", 0.2494, -0.0001, 0.0013], ["As", "4a", 0.018, 0.7336, 0.1441], ["As", "4a", 0.0285, 0.7226, 0.6024], ["As", "4a", 0.0774, 0.3209, 0.6254], ["O", "4a", 0.0016, 0.2693, 0.7024], ["O", "4a", 0.0277, 0.784, 0.9466], ["O", "4a", 0.0319, 0.7165, 0.5153], ["O", "4a", 0.0383, 0.7097, 0.2304], ["O", "4a", 0.0442, 0.0617, 0.3967], ["O", "4a", 0.0758, 0.4123, 0.3777], ["O", "4a", 0.1397, 0.5334, 0.631], ["O", "4a", 0.1543, 0.8689, 0.6349], ["O", "4a", 0.166, 0.217, 0.8661], ["O", "4a", 0.2281, 0.7729, 0.1101]], "relaxed_in": "r²SCAN", "starting_structure": "a calculated one from the Materials Project"}, "ground_state": {"method": "r²SCAN", "program": "dft", "energy_above_hull_meV_per_atom": 0, "magnetic_order": "none"}, "notes_on_the_results": {"notes": ["By Löwdin's projections, As1's p orbital along the axis of Vzz holds 0.70 electrons, and the two across it 0.68 each on average; As2's p orbital along the axis of Vzz holds 0.71 electrons, and the two across it 0.68 each on average; As3's p orbital along the axis of Vzz holds 0.67 electrons, and the two across it 0.68 each on average. These counts move charge from anions to cations, so they compare only between sites with like neighbours, and to about 0.03 electron. In our tests an imbalance of under 0.2 electron followed the gradient poorly."]}, "run_times": {"this_property": ["r²SCAN single point with electric field gradients (72 atoms, 32 k-points): 2.0 min on 16 vCPUs (Intel Xeon).", "r²SCAN single point (72 atoms, 32 k-points): 3.0 min on 16 vCPUs (Intel Xeon).", "Together these used 80 vCPU-minutes."]}}